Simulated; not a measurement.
{"formula": "SmTl3", "space_group": "Pm-3m", "property": "surface energy and work function", "of": {"face": "(1 1 0)", "termination": "half a plane of Tl, with SmTl at 1.68 Å beneath it as cut"}, "method": {"name": "r²SCAN on a slab", "program": "our DFT code", "known_error": "In our r²SCAN tests, work functions were 0.2 eV too low on average and up to 0.7 (37 faces of 16 crystals), and five elements' mean surface energies within 21% of measurement; compounds' are untested."}, "notes": ["The surface stress is rough: in our test on one face of a metal, it went from 0.8 to 1.9 N/m with the mesh and the thickness.", "The cut leaves half of one plane on each side, and a face that ends in a whole plane can have very different values.", "The cut breaks 18.7 Sm–Tl (3.37 Å) and 18.7 Tl–Tl (3.37 Å) bonds per nm², for the two new faces together.", "The slab is bare and stoichiometric. A learned potential (PET-OMat) chose its cut and starting positions, from which r²SCAN relaxed it. A reconstruction may have been missed, and no other thickness was tried.", "The values leave out spin–orbit coupling.", "The remaining notes are on the crystal's structure and ground state.", "Sm is calculated as trivalent, with its 4f electrons held in the core, so their moment and levels are left out. Its PAW file is pslibrary's, regenerated with an added f projector that was set by agreement with VASP.", "The ground state's values with spin–orbit coupling are our DFT code's without it, plus the changes that VASP finds in r²SCAN, since our DFT code can't add it with our PAW files that hold 4f electrons in the core."], "structure": {"cell": {"a": 4.762}, "sites": [["Sm", "1a", 0, 0, 0], ["Tl", "3c", 0, 0.5, 0.5]], "relaxed_in": "r²SCAN", "starting_structure": "a measured one from the Crystallography Open Database", "slab": {"atoms": 40, "thickness_A": 16.8, "surface_cell": {"a": 6.73, "b": 9.52, "gamma": 90.0}}}, "values": {"surface_energy_J_per_m2": 0.72, "work_function_eV": 3.78, "tensile_surface_stress_averaged_over_directions_N_per_m": 1.0, "outer_atoms_move_out_from_slab_middle_A": {"Tl": -0.09}}, "ground_state": {"method": "r²SCAN", "program": "our DFT code", "energy_above_hull_meV_per_atom": 0, "magnetic_order_without_4f_moments": "none"}, "notes_on_the_results": {"notes": ["Another cut of this face gives 0.73 J/m², as the mean of its two sides.", "The remaining notes are on the crystal's structure and ground state.", "An estimate puts this formula's other structure higher. It rests on a stored DFT result in VASP's r²SCAN+rVV10, shifted by a fit to the scale of our DFT code's r²SCAN. Only the shift depends on a structure that a learned potential relaxed.", "Spin–orbit coupling takes the ground state's density of states at the Fermi level from 0.47 to 0.57 per eV per atom."]}, "run_times": {"this_property": ["The learned potential PET-OMat, first guess at the structure, which DFT may not use (4 atoms): 7 s on 4 vCPUs (Intel Xeon).", "The learned potential PET-OMat, screening and relaxations of candidate slabs, 3 runs (at most 112 atoms): from 23 s (1 face) to 61 s (9 faces) on 16 vCPUs, summing to 1.9 min.", "Our DFT code, r²SCAN relaxation in a fixed cell, 4 runs (cell with vacuum): from 15 s (12 atoms, 64 k-points, 5 steps) to 58 s (40 atoms, 24 k-points, 6 steps) on 16 vCPUs (AMD EPYC), summing to 2.4 min.", "Our DFT code, r²SCAN single point, 3 runs (cell with vacuum): from 14 s (24 atoms, 81 k-points) to 41 s (40 atoms, 54 k-points) on 16 vCPUs (AMD EPYC), summing to 85 s.", "Our DFT code, r²SCAN single point, 5 runs: from 14 s (4 atoms, 2,016 k-points) to 51 s (8 atoms, 1,080 k-points) on 4 vCPUs (AMD EPYC), summing to 2.7 min.", "Together these used 1.7 vCPU-hours.", "These runs were for 4 cuts of its faces together."]}}